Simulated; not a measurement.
{"formula": "TiF2", "space_group": "Pc", "property": "orbital make-up of the electronic states", "method": {"name": "r²SCAN+U+rVV10 (U = 1.4 eV on Ti), with Löwdin's projections of the states", "program": "our DFT code", "known_error": "In our tests on eleven compounds of Cr to Ni, VASP's U, which acts on other orbitals than our DFT code's, gave the d states 1 to 9 points more of the valence edge, in one made the lowest empty state another band's, and moved the d states' centre up by up to 0.4 eV and the anion's p down by up to 0.6 in the five where those were compared, while another choice of orbitals often changes a share by 10 to 60% of itself."}, "notes": ["Our DFT code projects the states on free atoms' orbitals, made orthogonal by Löwdin's method, and our own script averages over energy, so counts and shares are approximate.", "A shell's centre is the mean energy of the middle 80% of its filled states, over all its element's atoms, and its marks are the means around their 10% and 90% points. Its count includes its share of the bonds, so a formally empty shell has one too.", "What a shell has below the lowest energy that is counted, as in the 2s bands of N, O and F, is left out, so its count can be short.", "Energies are from the valence-band top, and states are counted down to −12 eV. A shell may have gaps between its marks, so its centre is a mean and needn't be a level. Weight in a distant band can pull a mark far out, and the centre too.", "The U lowers the filled states of the shell that it acts on and raises the empty ones, so these figures depend on its size.", "The shares of the highest filled and the lowest empty state are means over any states that are degenerate with them. Those within 0.3 eV can differ, since a flatter band nearby can outweigh that state.", "The rest of the states lies in shells that aren't named, such as most elements' outer s, or in no orbital, as between the atoms. Most metals' empty p shells aren't projected on, so their neighbours' counts and shares take in part of that weight.", "The remaining notes are on the crystal's structure and ground state.", "A non-collinear magnetic order, of which none was calculated, may be lower.", "In our tests on five chlorides and bromides, the gap in r²SCAN with a U was up to 1.5 eV too narrow. We have tested no fluoride, whose gap may be several eV too narrow.", "r²SCAN+U+rVV10 can choose the wrong magnetic order, or give one to a crystal that really has none.", "A U can give moments to a compound with one d electron that really has none, as it does the metal SrVO₃, and VO₂, whose ions really pair.", "With a U, an order of the d orbitals can distort a crystal far more than it really does."], "caution": "The crystal's structure or ground state is in some doubt; see the notes after the results.", "structure": {"cell": {"a": 5.113, "b": 2.926, "c": 5.139, "beta": 109.3}, "sites": [["Ti", "2a", 0, 0.2419, 0], ["F", "2a", 0.2583, 0.2567, 0.4123], ["F", "2a", 0.7415, 0.2567, 0.2424]], "relaxed_in": "r²SCAN+U+rVV10 (U = 1.4 eV on Ti)", "starting_structure": "a calculated one from the Open Quantum Materials Database"}, "values": {"filled_shells": {"Ti 3d": {"electrons_per_atom": 2.5, "centre_eV": -2.09, "lower_mark_eV": -7.7, "upper_mark_eV": -0.2}, "F 2p": {"electrons_per_atom": 5.6, "centre_eV": -7.03, "lower_mark_eV": -8.1, "upper_mark_eV": -6.0}}, "shares_within_0.3_eV_of_the_valence_band_top_percent": {"Ti 3d": 86, "F 2p": 9, "the rest": 5}, "shares_within_0.3_eV_of_the_conduction_band_bottom_percent": {"Ti 3d": 87, "F 2p": 9, "the rest": 4}, "shares_of_the_highest_filled_state_percent": {"Ti 3d": 89, "F 2p": 7, "the rest": 4}, "shares_of_the_lowest_empty_state_percent": {"Ti 3d": 87, "F 2p": 9, "the rest": 5}}, "ground_state": {"method": "r²SCAN+U+rVV10", "program": "our DFT code", "energy_above_hull_meV_per_atom": 348, "magnetic_order": "antiferromagnetic"}, "notes_on_the_results": {"notes": ["The remaining notes are on the crystal's structure and ground state.", "The crystal's structure is within 0.1 Å of space group R3m.", "The crystal's relaxation began in space group R3m with 3 atoms in the primitive cell, and didn't keep that symmetry.", "The crystal lies 348 meV per atom above another structure of this formula, one from the Materials Project in space group Fm-3m.", "The electrons with a U may settle in several states, and this is the lowest that a search found in this cell."]}, "run_times": {"this_property": ["Our DFT code, r²SCAN+U+rVV10 single point with density of states (12 atoms, 5×5×5 k-mesh, 1,440-point k-mesh for the density of states, spin-polarised): 3.5 min on 16 vCPUs (Intel Xeon)."]}}